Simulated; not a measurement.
{"material": "TiN on AlN(000-1)", "family": "contacts to nitride semiconductors", "design": {"semiconductor": "AlN", "face": "(000-1)", "contact": "TiN"}, "name": "TiN on AlN(000-1)", "semiconductor": "AlN", "semiconductor_face": "(000-1)", "contact": "TiN", "contact_structure": "rock salt", "contact_space_group": "Fm-3m", "spin": "none, so any magnetic order is left out", "terminating_element": null, "segregated_element": null, "method": "Periodic cells of alternating semiconductor and contact, each with two interfaces and its own orientation of the contact, which takes the strain. The learned potential PET-MAD chose each cell's endings and arrangement. Our DFT code then relaxed all but the semiconductor's middle in r²SCAN (PAW, 480 eV). A barrier joins r²SCAN's Fermi level to the bulk's HSE06 band edges through the electrostatic potential in that middle, with spin–orbit coupling in the valence edge. It is the named face's, and the interface energy is the mean of that face's and the opposite one's. The interface energy is against the bulk semiconductor and the strained contact, whose strain energy is the learned potential's, at the chemical potentials given, which are in the middle of any range that is left free, and against the pure element for any added atoms. That with no reservoir has each cell at the potentials that favour it least, of those that the two crystals allow. A relaxation has settled once its forces are under 0.12 eV/Å and the next step promises under 0.03 eV, or once they are under 0.35 eV/Å and two steps have gained under 0.03 eV.", "check_against_measurements": {"summary": "This method failed its comparison with measurements on such contacts. Against published electron barriers of 13 contacts on GaN and AlN, it was 1.16 eV off (root mean square), though studies of n-type and p-type layers differ by more than that among themselves. Within one study, the difference between two contacts was 1.00 eV off, which is worse than the 0.42 eV of predicting none. AlGaN₂, BN, most compounds and interface energies are unchecked. That comparison came before the search was made to favour stoichiometric faces, and a rerun of most of its cases was still worse than predicting none. The calculated gaps of GaN and AlN are 3.15 and 5.61 eV, against a measured 3.43 (Liu et al., MRS Proceedings) and 6.02 (Physical Review B 82, 075208, 2010). So these values are this method's, and aren't known to be a real contact's.", "properties": {}}, "notes": ["with one cell, the barrier is that of the arrangement found, and another search could give a different one", "on this polar face the barrier is rough, as the potential's slope in the semiconductor's middle is followed in a straight line to the face", "every interface is clean and at 0 K; the search lets the outer 3 to 4 Å of each crystal mix, which for a reactive metal can take up most or all of the contact, as that may be only 11 Å thick", "the search is short and can miss the lowest arrangement, and the barriers have no image lowering or band bending", "the k-mesh is shifted to leave out the zone's centre, so states at a band's very edge aren't sampled; a negative barrier means that the Fermi level lies in the band, and its size is rough", "VASP supplied the band edges' small steps from the k-mesh to the true extrema, and the spin–orbit shift", "the search could add or remove outer atoms, so the element that meets the contact needn't be the one that usually ends this face"], "electron_barrier_eV": 1.73, "hole_barrier_eV": 3.88, "hse06_band_gap_eV": 5.61, "interface_energy_J_per_m2": 1.28, "interface_energy_with_no_reservoir_J_per_m2": 1.81, "values_are": "means over the cells", "cells_without_a_result": 0, "barrier_standard_error_eV": 0.27, "barrier_standard_error_is": "from the 0.27 eV by which such a contact's cells usually scatter", "chemical_potentials_against_the_elements_eV": {"Al": -1.63, "N": -1.63, "Ti": -2.27}, "cells": [{"contact_face": "(111)", "contact_strains_percent": [3.8, 3.8], "area_angstrom2": 25.1, "formula": "Al27N45Ti17", "electron_barrier_eV": 1.73, "hole_barrier_eV": 3.88, "interface_energy_J_per_m2": 1.28, "rough_electron_barrier_at_the_opposite_face_eV": 3.37, "k_mesh": [6, 6, 1], "largest_force_eV_per_angstrom": 0.053, "relaxation_settled": true, "thickest_mixed_layer_angstrom": 0.0, "contact_atoms": 35, "contact_atoms_over_3.6_angstrom_from_the_semiconductors": 24, "structure_from_the_learned_potential": {"lattice_angstrom": [[4.659, 2.69, 0.0], [-4.659, 2.69, 0.0], [-1.556, 0.893, 36.841]], "species": ["N", "N", "N", "Ti", "Ti", "Ti", "N", "N", "N", "Al", "Al", "Al", "N", "N", "N", "Al", "Al", "Al", "N", "N", "N", "Al", "Al", "Al", "N", "N", "N", "Al", "Al", "Al", "N", "N", "N", "Al", "Al", "Al", "N", "N", "N", "Al", "Al", "Al", "N", "N", "N", "Al", "Al", "Al", "N", "N", "N", "Al", "Al", "Al", "N", "N", "N", "Al", "Al", "Al", "N", "N", "N", "Ti", "Ti", "N", "N", "N", "Ti", "Ti", "Ti", "N", "N", "N", "Ti", "Ti", "Ti", "N", "N", "N", "Ti", "Ti", "Ti", "N", "N", "N", "Ti", "Ti", "Ti"], "cartesian_positions_angstrom": [[-3.105, 3.586, -14.404], [3.106, 3.586, -14.404], [0.001, 3.586, -14.404], [-3.104, 1.796, -13.11], [0.002, 1.796, -13.11], [3.108, 1.796, -13.109], [0.002, 5.377, -12.157], [1.555, 2.687, -12.157], [-1.551, 2.688, -12.157], [-0.0, 5.38, -10.244], [1.553, 2.69, -10.244], [-1.553, 2.69, -10.244], [1.552, 0.896, -9.668], [-1.553, 0.896, -9.668], [-0.001, 3.586, -9.668], [1.553, 0.897, -7.76], [-1.554, 0.897, -7.76], [-0.001, 3.587, -7.76], [1.552, 2.69, -7.175], [-0.001, 0.0, -7.175], [-1.553, 2.69, -7.175], [-1.553, 2.69, -5.271], [0.0, -0.0, -5.271], [1.554, 2.69, -5.271], [1.552, 0.896, -4.682], [-1.553, 0.896, -4.682], [-0.0, 3.586, -4.682], [1.553, 0.897, -2.781], [-1.553, 0.897, -2.781], [0.0, 3.586, -2.781], [-1.553, 2.69, -2.193], [0.0, 0.0, -2.193], [1.553, 2.69, -2.193], [-1.553, 2.69, -0.294], [0.0, 0.0, -0.294], [1.553, 2.69, -0.294], [1.553, 0.897, 0.294], [-1.553, 0.897, 0.294], [0.0, 3.586, 0.294], [1.553, 0.897, 2.193], [-1.553, 0.897, 2.193], [0.0, 3.586, 2.193], [-1.553, 2.69, 2.781], [0.0, 0.0, 2.781], [1.553, 2.69, 2.781], [-1.552, 2.691, 4.669], [-0.0, -0.001, 4.669], [1.555, 2.689, 4.669], [1.551, 0.895, 5.283], [-1.553, 0.899, 5.283], [0.003, 3.584, 5.283], [0.005, 3.583, 7.163], [-1.553, 0.903, 7.163], [1.548, 0.894, 7.163], [4.646, 2.682, 7.784], [-1.553, 2.705, 7.785], [1.567, 2.682, 7.785], [-0.056, 5.346, 9.651], [-1.551, 2.757, 9.653], [1.612, 2.656, 9.653], [0.074, 3.544, 10.333], [-3.179, 3.543, 10.333], [-1.552, 0.981, 10.333], [1.552, 4.481, 11.883], [-0.001, 1.787, 11.884], [-1.556, 2.622, 12.927], [-4.605, 2.717, 12.927], [1.494, 2.718, 12.929], [1.614, 0.931, 14.087], [-0.067, 3.619, 14.087], [3.101, 3.512, 14.087], [-0.002, 1.79, 15.308], [1.551, 4.479, 15.308], [-1.555, 4.48, 15.326], [4.651, 2.685, 16.467], [1.554, 2.684, 16.467], [-1.557, 2.692, 16.467], [0.003, 3.58, 17.678], [-3.112, 3.58, 17.678], [3.104, 3.588, 17.678], [-0.004, 1.791, 18.889], [1.549, 4.481, 18.889], [3.102, 1.791, 18.887], [-0.002, 5.376, 20.063], [1.551, 2.686, 20.063], [-1.555, 2.686, 20.063], [-0.005, 3.583, 21.23], [1.549, 0.893, 21.23], [3.102, 3.582, 21.23]]}, "structure_relaxed_in_r2scan": {"lattice_angstrom": [[4.659, 2.69, 0.0], [-4.659, 2.69, 0.0], [-1.554, 0.9, 36.828]], "species": ["N", "N", "N", "Ti", "Ti", "Ti", "N", "N", "N", "Al", "Al", "Al", "N", "N", "N", "Al", "Al", "Al", "N", "N", "N", "Al", "Al", "Al", "N", "N", "N", "Al", "Al", "Al", "N", "N", "N", "Al", "Al", "Al", "N", "N", "N", "Al", "Al", "Al", "N", "N", "N", "Al", "Al", "Al", "N", "N", "N", "Al", "Al", "Al", "N", "N", "N", "Al", "Al", "Al", "N", "N", "N", "Ti", "Ti", "N", "N", "N", "Ti", "Ti", "Ti", "N", "N", "N", "Ti", "Ti", "Ti", "N", "N", "N", "Ti", "Ti", "Ti", "N", "N", "N", "Ti", "Ti", "Ti"], "cartesian_positions_angstrom": [[-3.109, 3.584, -14.386], [3.108, 3.584, -14.386], [-0.0, 3.583, -14.395], [-3.102, 1.799, -13.117], [0.001, 1.791, -13.106], [3.104, 1.799, -13.116], [0.0, 5.378, -12.148], [1.552, 2.69, -12.15], [-1.552, 2.69, -12.15], [0.0, 5.379, -10.256], [1.553, 2.69, -10.257], [-1.553, 2.69, -10.257], [1.553, 0.897, -9.662], [-1.553, 0.897, -9.662], [0.0, 3.586, -9.662], [1.553, 0.897, -7.768], [-1.553, 0.897, -7.768], [0.0, 3.586, -7.767], [1.553, 2.69, -7.168], [0.0, 0.0, -7.168], [-1.553, 2.69, -7.168], [-1.553, 2.69, -5.274], [0.0, 0.0, -5.274], [1.553, 2.69, -5.274], [1.553, 0.897, -4.675], [-1.553, 0.897, -4.675], [0.0, 3.587, -4.675], [1.553, 0.897, -2.781], [-1.553, 0.897, -2.781], [0.0, 3.586, -2.781], [-1.553, 2.69, -2.193], [0.0, 0.0, -2.193], [1.553, 2.69, -2.193], [-1.553, 2.69, -0.294], [0.0, 0.0, -0.294], [1.553, 2.69, -0.294], [1.553, 0.897, 0.294], [-1.553, 0.897, 0.294], [0.0, 3.586, 0.294], [1.553, 0.897, 2.193], [-1.553, 0.897, 2.193], [0.0, 3.586, 2.193], [-1.553, 2.69, 2.781], [0.0, 0.0, 2.781], [1.553, 2.69, 2.781], [-1.553, 2.69, 4.676], [-0.001, -0.001, 4.676], [1.554, 2.689, 4.676], [1.55, 0.895, 5.275], [-1.553, 0.899, 5.275], [0.002, 3.584, 5.275], [0.005, 3.582, 7.17], [-1.553, 0.902, 7.17], [1.547, 0.892, 7.17], [4.646, 2.682, 7.765], [-1.553, 2.703, 7.766], [1.565, 2.682, 7.765], [-0.055, 5.346, 9.657], [-1.553, 2.752, 9.658], [1.607, 2.657, 9.657], [0.068, 3.546, 10.292], [-3.174, 3.546, 10.292], [-1.553, 0.973, 10.292], [1.551, 4.479, 11.886], [0.001, 1.789, 11.886], [-1.554, 2.622, 12.914], [-4.602, 2.718, 12.912], [1.495, 2.718, 12.912], [1.642, 0.949, 14.038], [-0.091, 3.639, 14.038], [3.105, 3.475, 14.031], [-0.001, 1.79, 15.294], [1.552, 4.479, 15.294], [-1.554, 4.482, 15.32], [4.646, 2.682, 16.458], [1.564, 2.682, 16.459], [-1.554, 2.695, 16.457], [0.006, 3.583, 17.654], [-3.114, 3.582, 17.655], [3.105, 3.59, 17.656], [-0.004, 1.789, 18.875], [1.555, 4.479, 18.875], [3.105, 1.787, 18.891], [0.001, 5.379, 20.051], [1.549, 2.689, 20.051], [-1.554, 2.688, 20.048], [-0.002, 3.588, 21.227], [1.553, 0.898, 21.227], [3.104, 3.598, 21.229]]}}], "notes_on_the_results": {"notes": ["the search could add or remove atoms at the chemical potentials given, as if from a reservoir, and the interface energy includes what that gained; had the two crystals been their only source, with pure elements left over, the same cells would give 1.81 J/m², or less if those elements reacted in turn"]}, "run_times": ["structure search with the learned potential PET-MAD, 2 runs (89 to 208 atoms): 490 to 1,114 s each on 16 vCPUs (AMD EPYC).", "r²SCAN relaxation in our DFT code (89 atoms): 107 s on 16 vCPUs (AMD EPYC).", "r²SCAN single point in our DFT code (89 atoms): 255 s on 16 vCPUs (Intel Xeon)."]}